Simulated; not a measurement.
{"material": "amorphous In₇₂Sn₂₈ oxide", "nominal_atomic_percent": {"In": 27.27, "O": 62.12, "Sn": 10.61}, "how_its_cells_were_made": "The learned potential PET-MAD-S 1.6 cooled 6 melts of about 102 atoms (starting temperature 3400 to 4100 K) at 75 to 250 K/ps, with its pressure corrected to DFT's, to 45% of their starting temperature, and then to 300 K in a few ps. VASP, in r²SCAN+rVV10 without spin, then relaxed each glass's atoms and volume at 0 K. Springs kept the hot anions from pairing. So fast a quench leaves more disorder than a real glass has, and the composition may really crystallise or unmix.", "cell": "Number 6 of 6. One cell's values scatter about the glass's.", "atoms_in_the_cell": {"In": 28, "O": 64, "Sn": 11}, "structure": {"method": "A learned potential's quench, last relaxed in r²SCAN+rVV10 by our DFT code.", "cubic_cell_side_angstrom": 11.056, "positions_angstrom": {"In": [[9.71, 1.45, 5.31], [4.36, 1.57, 5.0], [8.42, 8.91, 8.73], [5.5, 5.25, 4.79], [6.34, 5.12, 1.37], [9.58, 2.9, 1.31], [0.59, 5.42, 1.14], [0.71, 3.7, 4.02], [6.92, 1.77, 2.6], [2.21, 9.93, 8.94], [8.99, 10.33, 2.64], [6.34, 7.89, 6.34], [5.22, 8.35, 10.63], [3.31, 5.53, 10.18], [7.06, 10.77, 5.27], [1.06, 8.89, 1.36], [9.4, 4.32, 9.33], [3.62, 6.7, 2.6], [6.37, 5.79, 8.83], [7.39, 3.25, 6.44], [5.54, 10.69, 8.23], [4.4, 10.96, 1.94], [10.38, 9.19, 5.84], [1.69, 2.24, 10.37], [7.67, 0.48, 10.64], [9.12, 5.8, 4.01], [4.06, 3.53, 7.58], [0.71, 4.5, 7.21]], "O": [[2.32, 4.11, 0.49], [9.19, 10.51, 4.76], [2.79, 10.69, 7.01], [0.15, 5.28, 5.3], [9.51, 7.72, 10.12], [10.7, 7.27, 1.61], [9.68, 5.02, 0.23], [0.44, 1.94, 0.97], [4.42, 6.49, 0.69], [0.93, 9.11, 10.36], [7.67, 4.3, 8.23], [10.76, 0.21, 6.8], [9.18, 10.79, 9.42], [6.84, 10.59, 3.15], [5.92, 0.89, 0.74], [0.37, 2.74, 5.99], [3.41, 2.15, 9.06], [5.24, 6.04, 6.73], [1.77, 5.5, 2.95], [1.09, 0.75, 8.89], [10.58, 1.9, 3.47], [4.31, 10.57, 4.13], [5.35, 3.42, 5.88], [4.61, 4.75, 2.94], [7.4, 8.51, 4.7], [6.76, 9.6, 9.92], [4.95, 4.27, 9.31], [5.57, 0.7, 6.41], [7.64, 1.82, 4.71], [8.6, 0.96, 1.49], [7.46, 7.24, 7.92], [2.37, 10.61, 1.76], [7.59, 4.94, 5.09], [10.27, 8.59, 7.77], [1.97, 7.93, 8.15], [8.91, 2.04, 7.18], [1.66, 0.26, 4.67], [7.7, 6.45, 2.47], [6.31, 1.39, 9.17], [7.13, 9.78, 7.14], [4.5, 7.03, 9.07], [10.61, 5.77, 8.33], [5.27, 7.17, 3.8], [5.15, 3.6, 0.68], [3.39, 1.65, 0.62], [10.98, 10.24, 2.45], [2.24, 2.52, 3.21], [4.29, 8.61, 6.37], [2.2, 8.15, 3.08], [9.09, 2.34, 10.2], [7.66, 3.57, 1.93], [4.85, 1.91, 3.03], [8.1, 8.79, 1.52], [2.92, 2.45, 6.2], [10.3, 4.51, 2.73], [2.63, 5.08, 7.95], [1.43, 6.41, 10.53], [1.32, 8.6, 5.57], [7.05, 6.39, 10.87], [5.09, 8.96, 1.6], [10.23, 7.55, 4.39], [4.14, 10.0, 9.65], [2.83, 6.27, 5.36], [0.18, 3.13, 8.85]], "Sn": [[6.59, 8.42, 2.88], [1.5, 1.1, 6.6], [2.92, 9.68, 5.19], [3.6, 3.24, 1.94], [0.25, 7.48, 9.2], [8.85, 7.0, 0.76], [4.95, 2.17, 10.38], [1.07, 0.83, 2.65], [3.41, 6.93, 7.19], [10.11, 1.28, 8.65], [1.13, 6.9, 4.42]]}}, "density": {"method": "The volume that VASP's r²SCAN+rVV10 gave after the learned potential's quench.", "known_error": "It was 4% from the measured density (root mean square) in 45 oxide glasses and dense films.", "g_per_cm3": 6.81}, "thermal_conductivity": {"method": "Calculated by the harmonic theory of Allen and Feldman, in r²SCAN+rVV10 without spin, by our plane-wave PAW DFT code. That relaxed the cell's atoms again at its volume, to 0.003 eV/Å, and found its force constants by perturbation theory, at 500 eV and Γ. They were interpolated to 4×4×4 wavevectors, with the long-ranged forces of the Born charges. A mode's diffusivity sums its couplings to the others by the heat flux, and we gave that sum's delta function a Gaussian's standard deviation of 1 meV, which is four spacings of the lower half of the modes. The modes have Bose–Einstein statistics, and the structure is frozen at every temperature. Anharmonicity, the long free paths of sound waves, any electrons' heat and a film's interfaces are left out.", "known_error": "It usually reads low, and it failed its check on films. For about 55 bulk oxide glasses at room temperature, it gave a median 0.8 of the measured value, and 0.65 to 1.1 for eight in ten. About a quarter of those were measured as diffusivities, which we multiplied by our own heat capacities. For 19 oxide and nitride films the median was 0.8 too, but that range was 0.5 to 1.6, and it predicted the changes between one laboratory's films no better than assuming none. In–Zn and In–Ga–Zn oxides read 0.45 to 0.75, and no oxide of Hf or Zr could be checked. Other temperatures are nearly unchecked, and the cold values can be much lower still, as Si₃N₄'s was at 100 K.", "at_300_k_w_per_m_k": 0.819, "along_x_y_and_z_at_300_k_w_per_m_k": [0.842, 0.785, 0.83], "by_temperature_w_per_m_k": {"100 K": 0.447, "150 K": 0.594, "200 K": 0.698, "250 K": 0.77, "300 K": 0.819, "400 K": 0.879, "500 K": 0.911, "600 K": 0.929}}, "dielectric_response": {"method": "Perturbation theory in r²SCAN+rVV10 by our DFT code, on a shifted 2×2×2 mesh, with the ions' part from the harmonic modes at Γ. One soft mode can dominate that part in a cell.", "known_error": "These weren't themselves checked against measurements. In 356 oxide cells both constants were a median 2% above those of a method in VASP, whose static constant erred by about 25% against measured oxides. That one was 1.6 to 1.8 times too high for five of nine films with much La or Zr, and only 0.4 to 0.6 of the four highest measured constants, those of Nb₂O₅, SrTa₂O₆, LaLuO₃ and a bismuth borate.", "electronic_dielectric_constant": 4.46, "static_dielectric_constant": 14.4, "mean_born_charges_e": {"In": 3.29, "O": -2.14, "Sn": 4.05}}, "notes_on_the_results": {"remarks": ["1 of the 6 melts showed Bragg peaks at first, and ended amorphous only when cooled again, faster."]}, "run_times": ["r²SCAN+rVV10 relaxation, perturbation theory with a field and Allen–Feldman sums in our DFT code (103 atoms): 553 s on 16 vCPUs (AMD EPYC)."]}